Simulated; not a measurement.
{"formula": "YP5", "space_group": "P2_1/m", "property": "surface energy and band edges", "of": {"face": "(1 0 -1)", "termination": "P, with YP2 at 1.09 Å beneath it as cut"}, "method": {"name": "r²SCAN on a slab, with HSE06 for the band edges that are marked so", "program": "dft", "known_error": "In our tests on ten faces, ionisation energies were on average 0.4 eV off in HSE06 and 0.8 in r²SCAN, and up to 1.1 and 1.7 too low (MgO), and seven faces' affinities 0.3 and 0.4 eV off on average, and up to 0.9 and 1.2; the surface energy is untested."}, "notes": ["The cut isn't flat, but goes round some atoms.", "The cut breaks 9.8 Y–P (3.01 to 3.04 Å) and 3.3 P–P (2.19 Å) bonds per nm², for the two new faces together.", "The slab is bare and stoichiometric. A learned potential (PET-OMat) chose its cut and starting positions, from which r²SCAN relaxed it, with its middle held. A reconstruction may have been missed."], "caution": "The crystal's structure or ground state is in some doubt; see the notes after the results.", "structure": {"cell": {"a": 4.97, "b": 9.419, "c": 5.367, "beta": 102.24}, "sites": [["Y", "2e", 0.003, 0.25, 0.3475], ["P", "2e", 0.2809, 0.25, 0.8936], ["P", "4f", 0.2881, 0.5287, 0.4035], ["P", "4f", 0.3847, 0.5919, 0.0456]], "relaxed_in": "r²SCAN", "starting_structure": "a calculated one from the Materials Project", "slab": {"atoms": 60, "thickness_A": 20.1, "surface_cell": {"a": 6.5, "b": 9.42, "gamma": 90.0}}}, "values": {"surface_energy_J_per_m2": 0.79, "ionisation_energy_eV": 5.01, "electron_affinity_eV": 4.67, "ionisation_energy_hse06_eV": 5.27, "electron_affinity_hse06_eV": 4.57, "gap_at_face_eV": 0.33, "tensile_surface_stress_averaged_over_directions_N_per_m": 1.0, "outer_atoms_move_out_from_slab_middle_A": {"P": 0.23}}, "ground_state": {"method": "r²SCAN", "program": "dft", "energy_above_hull_meV_per_atom": 0, "magnetic_order": "none"}, "notes_on_the_results": {"notes": ["Another cut of this face gives 0.92 J/m².", "The remaining notes are on the crystal's structure and ground state.", "In r²SCAN, a gap as narrow as this crystal's is often half the real one, or less."]}, "run_times": {"this_property": ["The learned potential PET-OMat, first guess at the structure, which DFT may not use (12 atoms): 8 s on 4 vCPUs (Intel Xeon).", "The learned potential PET-OMat, screening and relaxations of candidate slabs, 3 runs (at most 128 atoms): from 97 s (1 face) to 4.6 min (14 faces) on 16 vCPUs, summing to 8.1 min.", "r²SCAN relaxation in a fixed cell, 10 runs (cell with vacuum): from 23 s (36 atoms, 12 k-points, 5 steps) to 67 s (60 atoms, 24 k-points, 8 steps) on 16 vCPUs (AMD EPYC), summing to 6.3 min.", "r²SCAN single point, 13 runs: from 7 s (24 atoms, 63 k-points) to 56 s (60 atoms, 54 k-points, cell with vacuum) on 16 vCPUs (AMD EPYC), summing to 5.0 min.", "r²SCAN single point, 5 runs: from 11 s (12 atoms, 126 k-points) to 25 s (36 atoms, 6 k-points, cell with vacuum) on 4 vCPUs (AMD EPYC), summing to 86 s.", "r²SCAN single point with band energies, 3 runs (cell with vacuum): from 37 s (60 atoms, 15 k-points, bands at 14 k-points) to 59 s (84 atoms, 9 k-points, bands at 12 k-points) on 16 vCPUs (AMD EPYC), summing to 2.3 min.", "r²SCAN single point with band energies, 2 runs (12 atoms, bands at 1 k-point): 9 s (72 k-points) and 10 s (90 k-points) on 4 vCPUs (AMD EPYC).", "HSE06 single point with band energies (12 atoms, 72 k-points, bands at 2 k-points): 24 s on 16 vCPUs (AMD EPYC).", "HSE06 single point, 4 runs (cell with vacuum): from 9.7 min (36 atoms, 6 k-points) to 74 min (60 atoms, 4 k-points) on 16 vCPUs (AMD EPYC), summing to 2.1 h.", "Together these used 39 vCPU-hours.", "These runs were for 5 cuts of its faces together."]}}